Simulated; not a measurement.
{"formula": "Ti6WRh5", "space_group": "Cmmm", "property": "relaxed structure and formation energy", "method": {"name": "r²SCAN", "program": "dft", "known_error": "On alloys and other crystals with few anions or none in our tests, it missed measured formation enthalpies by 0.05 eV per atom and volumes by 1.5% on average. Its competing phases and elements may have used any of our builds. Put on one zero, their energies agreed within 0.13 meV per atom in nine of ten, but about one magnetic run in fifty ended in another state."}, "notes": ["A learned potential took the relaxation's first steps, and DFT finished it. No distortion of lower symmetry was looked for, except any that an order of spins or orbitals brings, so the crystal may be unstable against one.", "The values with spin–orbit coupling rest on a further run, with no atom moved. All the others leave it out.", "The hull is built from a list of measured and predicted phases of these elements, in the same method. Most of those were relaxed by a learned potential and then loosely by DFT, which in a few left the potential's cell as it was.", "In our tests the cohesive energies of 22 transition metals missed by 0.4 eV per atom on average, and a compound carries its elements' errors in proportion.", "The states at the Fermi level are averaged over about 0.1 eV.", "A label such as Ti1 counts that element's sites, in the structure's order.", "The formation energy is relative to ω-Ti (lower in r²SCAN than its usual form), bcc W and fcc Rh.", "Our list of phases has no other structure of this formula, so none was compared."], "values": {"formation_energy_eV_per_atom": -0.71, "energy_above_hull_meV_per_atom": 8, "cohesive_energy_eV_per_atom": 5.98, "band_gap_eV": 0.0, "states_at_fermi_level_per_eV_per_atom": 0.92, "unenhanced_sommerfeld_coefficient_mJ_per_K2_per_mol_of_atoms": 2.17, "density_g_per_cm3": 9.18, "volume_Å3_per_atom": 14.85, "magnetic_order": "none", "formation_energy_with_spin_orbit_eV_per_atom": -0.705, "band_gap_with_spin_orbit_eV": 0.0, "states_at_fermi_level_with_spin_orbit_per_eV_per_atom": 0.92, "dimensions_of_bonding": 3, "is_polar": false, "nearest_neighbours_Å": {"Ti–Rh": 2.66, "Ti–W": 2.67}, "neighbours": {"Ti1": "2 W at 2.68 Å, 6 Rh (4 at 2.69 and 2 at 2.71 Å) and 6 Ti (4 at 3.06, 1 at 3.12 and 1 at 3.16 Å)", "Ti2": "7 Rh at 2.66 to 2.70 Å, 1 W at 2.67 Å and 6 Ti at 3.06 to 3.15 Å", "W": "8 Ti (4 at 2.67 and 4 at 2.68 Å) and 6 Rh (4 at 3.10 and 2 at 3.14 Å)", "Rh1": "8 Ti (4 at 2.67 and 4 at 2.69 Å), 4 Rh at 3.07 Å and 2 W at 3.14 Å", "Rh2": "8 Ti (2 at 2.66, 4 at 2.68 and 2 at 2.71 Å), 4 Rh (2 at 3.02 and 2 at 3.14 Å) and 2 W at 3.10 Å", "Rh3": "8 Ti (4 at 2.68, 2 at 2.69 and 2 at 2.70 Å) and 6 Rh (2 at 3.07, 2 at 3.08 and 2 at 3.14 Å)"}, "lowest_mixture_of_other_formulas": [{"formula": "TiRh", "space_group": "Cmcm", "share_of_atoms": 0.667, "formation_energy_eV_per_atom": -0.814, "structure_is_by_analogy": true}, {"formula": "Ti2W2Rh", "space_group": "I4/mmm", "share_of_atoms": 0.208, "formation_energy_eV_per_atom": -0.444, "structure_is_by_analogy": true}, {"formula": "Ti2Rh", "space_group": "I4/mmm", "share_of_atoms": 0.125, "formation_energy_eV_per_atom": -0.667, "structure_is_from": "the Materials Project"}], "energy_above_that_mixture_meV_per_atom": 8}, "structure": {"cell": {"a": 4.346, "b": 13.044, "c": 6.286}, "sites": [["Ti", "4k", 0, 0, 0.2483], ["Ti", "8n", 0, 0.3344, 0.2497], ["W", "2b", 0.5, 0, 0], ["Rh", "2c", 0.5, 0, 0.5], ["Rh", "4i", 0, 0.1698, 0], ["Rh", "4j", 0, 0.1666, 0.5]], "relaxed_in": "r²SCAN", "before_relaxation": {"source": "a calculated one from the Alexandria database", "space_group": "Cmmm", "cell": {"a": 4.368, "b": 13.097, "c": 6.337}, "sites": [["Ti", "4k", 0, 0, 0.2478], ["Ti", "8n", 0, 0.3345, 0.2493], ["W", "2b", 0.5, 0, 0], ["Rh", "2c", 0.5, 0, 0.5], ["Rh", "4i", 0, 0.1696, 0], ["Rh", "4j", 0, 0.1666, 0.5]]}}, "notes_on_the_results": {"notes": ["The relaxed crystal is itself among the listed phases, one from Alexandria.", "No lower state came from starting with parallel or opposed spins."]}, "run_times": {"relaxation_and_ground_state": ["The learned potential PET-MAD, first guess at the structure, which DFT may not use (12 atoms): 12 s on 4 vCPUs (AMD EPYC).", "r²SCAN single point, 20 runs (12 atoms): from 17 s (192 k-points, light settings) to 1.9 min (192 k-points, spin-polarised, light settings) on 4 vCPUs (Intel Xeon), summing to 13 min.", "r²SCAN relaxation (12 atoms, 192 k-points, 6 steps): 69 s on 4 vCPUs (Intel Xeon Platinum 8124M).", "r²SCAN single point with band energies (12 atoms, 270 k-points, bands at 204 k-points): 65 s on 4 vCPUs (Intel Xeon Platinum 8175M).", "r²SCAN single point with density of states (12 atoms, 144 k-points, 1,152-point k-mesh for the density of states): 20 s on 4 vCPUs (Intel Xeon Platinum 8488C).", "r²SCAN+SOC single point with density of states (12 atoms, 144 k-points, 1,152-point k-mesh for the density of states): 35 s on 16 vCPUs (Intel Xeon 6975P-C).", "Together these used 73 vCPU-minutes."]}}